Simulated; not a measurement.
{"material": "amorphous SiO₂/largely crystalline HfO₂ with an oxide layer of 75% Ac and 25% Y", "family": "dipole layers between amorphous silica and largely crystalline hafnia", "design": {"dopant": "Y", "codopant": "Ac", "share": 75}, "added_cations_1e14_per_cm2": {"Ac": 5.44, "Y": 1.81}, "method": "Learned potentials made this structure. NEP89 quenched the two films, and PET-MAD relaxed them, and then, with every mass set to 25 u, melted the middle of the stack at 5000 K, held it at 3200 K for 4.5 ps, cooled it to 1400 K in 9 ps and then to 100 K, and relaxed it. r²SCAN at 500 eV (PAW, Γ point, dipole correction) then relaxed it for up to 12 steps, towards 0.12 eV/Å. Atoms tagged 0 stayed where the potentials put them, and those tagged 2 moved as one body. The undoped stacks' and crystalline oxides' values were calculated beforehand in the DFT code, with the same PAW files. A threshold shift is the vacuum step of a blank, which is the same stack with a layer of HfO₂, less this stack's.", "check_against_measurements": "This method missed its check: for six elements, differences between mean shifts were 0.32 V off, where 0.25 was allowed and predicting no change gives 0.44. That supports a large change's direction, and not its size. The other quantities are unchecked. No measured shift was compared for Ac. Measured with Y alone, in other stacks: −0.14 V for 0.1 nm of its oxide, and −0.22 V for 0.7 nm (Zheng et al., IEEE Transactions on Electron Devices, 2022).", "limits": "There is no silicon channel, gate metal or fixed charge, and the layer was put at the interface by hand. The potentials have no explicit long-range electrostatics. PET-MAD's energies favour large dipoles more than r²SCAN's do, so it probably exaggerates differences between layers. The slab's free faces can set its gap. The melt's height is fixed by an assumed volume for each oxide, which the added thickness mostly repeats.", "note": "This is one small glass. Its step scatters from glass to glass by 0.6 to 1.2 V, depending on the layer, so only the mean of many is a prediction. A state's shares are as the DFT code divides it among the atoms, and another division would give other shares.", "zero_of_the_shifts": "The blank only adds HfO₂ to HfO₂, which should shift nothing, yet its vacuum step lies 0.26 ± 0.05 V from that of the stack with no layer, for an unknown cause. So the zero of these shifts is unsure by about that much, and those from the blank were mostly more negative than the measured ones.", "threshold_shift_of_all_cells_V": {"mean": -0.555, "standard_error": 0.07, "cells": 128, "mean_from_the_stack_with_no_layer": -0.291}, "r2SCAN": {"vacuum_step_hafnia_less_silica_eV": -1.444, "slab_gap_eV": 3.59, "highest_filled_state_shares": {"Si": 0.0, "O": 0.83, "Hf": 0.01, "Ac": 0.16, "Y": 0.0}, "lowest_empty_state_shares": {"Si": 0.0, "O": 0.4, "Hf": 0.6, "Ac": 0.0, "Y": 0.0}, "threshold_shift_V": -0.1, "largest_force_left_eV_per_angstrom": 0.171, "dopants": {"Ac": {"effective_coordination_number": 5.35, "oxygen_bond_angstrom": 2.518, "share_of_its_oxygens_on_Si": 0.22, "share_of_its_oxygens_on_Hf": 0.74}, "Y": {"effective_coordination_number": 5.01, "oxygen_bond_angstrom": 2.201, "share_of_its_oxygens_on_Si": 0.18, "share_of_its_oxygens_on_Hf": 0.73}}, "Si_O_Si_bridges": 45, "oxygens_on_one_Si": 6, "O_O_bonds": 0}, "structure_from_the_learned_potentials": {"cell_angstrom": [10.5, 10.5, 30.0], "elements": "Si O Si Si Si O O O O Si O O Si O O O O O Si O O Si O O Si Si O Si O Si O O O O Si O O Si O Si O O O Si Si O Si Si Si O Si O O O Si O O O O O O O O Si O O O O O Si O O Hf O Hf O O O O O O Hf O O O Hf Hf O Hf O O Hf Hf Hf O O Hf O Hf O O Hf Hf Hf O Hf O O O Hf O O Hf Hf Hf O O O O O O Hf O O Hf O O O O O O O O O O Hf O O Hf Hf O O O O O O Ac O Y O Ac Y Ac O O O O Ac O Ac O O O Ac", "tags": "00001001110001000001110011011001110110111000011011000011100110111100100022121212221221212222211121112112212222112212212112211122222111111211111111111111111111111111", "positions_angstrom": [[8.664, 9.329, 6.368], [10.185, 8.838, 6.307], [7.684, 6.596, 6.221], [7.259, 2.282, 8.647], [8.93, 8.587, 11.311], [2.057, 10.131, 6.289], [5.978, 1.662, 7.854], [2.542, 5.813, 11.581], [4.409, 7.675, 12.08], [2.755, 2.322, 9.29], [9.453, 3.037, 5.375], [3.985, 9.291, 7.765], [4.941, 5.082, 6.395], [10.309, 0.208, 9.554], [10.035, 4.465, 7.624], [1.264, 8.725, 8.353], [8.048, 9.364, 7.888], [1.68, 3.224, 8.421], [7.469, 8.053, 8.688], [3.69, 10.401, 12.379], [3.546, 7.36, 9.64], [2.283, 0.339, 11.654], [6.226, 5.941, 5.878], [8.746, 0.332, 5.758], [5.185, 4.391, 9.358], [3.872, 6.544, 11.01], [8.416, 2.32, 7.532], [9.223, 0.868, 10.581], [4.073, 3.228, 9.537], [5.539, 1.998, 6.308], [4.389, 0.881, 6.037], [0.004, 6.156, 12.398], [10.373, 8.329, 10.627], [7.877, 1.446, 9.888], [3.386, 0.126, 7.079], [2.362, 1.741, 10.771], [0.527, 5.014, 10.063], [2.026, 5.938, 6.242], [8.707, 10.171, 11.56], [4.807, 9.295, 11.897], [6.668, 3.684, 9.285], [6.88, 1.986, 5.385], [7.811, 8.13, 5.62], [4.512, 8.522, 9.066], [0.859, 4.606, 8.538], [1.134, 0.238, 12.732], [10.227, 2.815, 12.875], [1.22, 8.806, 6.732], [1.033, 5.217, 11.59], [5.001, 5.416, 10.626], [9.922, 4.499, 5.995], [8.8, 5.603, 5.599], [1.813, 5.718, 7.843], [5.887, 7.891, 8.547], [9.964, 6.996, 13.658], [0.92, 3.832, 12.409], [6.072, 9.668, 12.8], [4.932, 5.23, 7.998], [3.539, 5.602, 5.776], [2.102, 9.69, 10.512], [0.299, 2.238, 14.304], [0.9, 5.006, 5.478], [4.957, 9.511, 10.288], [0.753, 9.363, 9.722], [7.842, 8.018, 10.266], [8.816, 7.976, 12.843], [4.967, 3.49, 6.084], [1.839, 7.519, 5.989], [0.614, 7.905, 14.312], [8.409, 1.913, 5.961], [7.998, 6.759, 7.836], [3.024, 1.074, 8.322], [6.269, 5.276, 23.1], [7.381, 3.527, 22.809], [2.853, 0.001, 20.696], [10.102, 0.024, 22.612], [8.77, 3.356, 13.373], [7.711, 1.778, 24.623], [9.892, 3.856, 19.505], [4.902, 1.774, 24.575], [10.101, 3.52, 22.607], [3.605, 0.024, 24.198], [0.071, 8.405, 17.325], [2.133, 0.023, 22.806], [7.382, 0.029, 22.81], [8.941, 7.005, 17.398], [1.017, 1.774, 23.088], [7.582, 7.201, 18.934], [1.019, 8.774, 23.091], [2.46, 8.775, 24.621], [2.46, 1.776, 24.614], [8.857, 3.524, 24.196], [1.019, 5.273, 23.09], [8.098, 3.4, 20.474], [5.081, 6.123, 17.206], [6.929, 8.699, 21.084], [6.27, 8.778, 23.098], [2.229, 9.822, 15.734], [8.313, 7.19, 20.749], [7.646, 5.289, 21.046], [4.853, 0.027, 22.615], [3.118, 7.029, 20.773], [0.766, 5.261, 19.084], [8.856, 0.026, 24.198], [7.713, 5.275, 24.625], [0.46, 1.998, 19.159], [10.154, 1.775, 24.568], [4.903, 5.275, 24.574], [2.131, 7.024, 22.807], [6.266, 1.777, 23.099], [7.996, 0.142, 14.679], [0.29, 5.648, 17.178], [3.605, 7.023, 24.199], [3.603, 3.524, 24.198], [0.562, 8.662, 19.229], [10.1, 7.023, 22.608], [4.903, 8.774, 24.571], [1.491, 0.045, 19.165], [2.46, 5.274, 24.62], [6.949, 3.435, 18.886], [1.517, 1.856, 21.028], [8.859, 7.024, 24.199], [7.713, 8.78, 24.625], [6.93, 10.423, 18.922], [3.059, 3.575, 20.781], [1.571, 5.296, 21.03], [4.852, 7.024, 22.615], [10.155, 5.272, 24.564], [4.852, 3.524, 22.616], [2.132, 3.526, 22.803], [10.155, 8.769, 24.567], [0.394, 2.156, 17.192], [1.588, 8.704, 21.068], [6.801, 1.786, 21.0], [2.03, 3.557, 19.001], [4.079, 10.344, 15.668], [9.989, 6.776, 19.524], [7.381, 7.028, 22.815], [7.922, 10.494, 20.571], [6.151, 4.476, 17.226], [9.212, 1.508, 20.016], [3.97, 8.829, 20.22], [4.061, 5.286, 20.474], [8.057, 5.254, 17.18], [3.939, 1.723, 20.32], [9.878, 1.978, 11.519], [9.369, 3.918, 15.746], [6.9, 3.385, 15.645], [7.103, 8.666, 14.488], [2.419, 4.966, 15.404], [0.115, 10.337, 14.807], [5.553, 1.629, 18.833], [2.177, 7.058, 16.119], [4.646, 3.145, 17.524], [5.119, 8.698, 15.495], [7.723, 8.242, 16.507], [9.377, 9.101, 20.198], [2.721, 2.934, 16.167], [2.106, 7.058, 18.971], [5.697, 8.351, 18.057], [4.466, 0.114, 17.553], [4.475, 1.586, 14.825], [9.136, 6.285, 14.83], [6.721, 1.836, 13.814]]}, "structure_after_r2SCAN": {"cell_angstrom": [10.5, 10.5, 30.0], "elements": "Si O Si Si Si O O O O Si O O Si O O O O O Si O O Si O O Si Si O Si O Si O O O O Si O O Si O Si O O O Si Si O Si Si Si O Si O O O Si O O O O O O O O Si O O O O O Si O O Hf O Hf O O O O O O Hf O O O Hf Hf O Hf O O Hf Hf Hf O O Hf O Hf O O Hf Hf Hf O Hf O O O Hf O O Hf Hf Hf O O O O O O Hf O O Hf O O O O O O O O O O Hf O O Hf Hf O O O O O O Ac O Y O Ac Y Ac O O O O Ac O Ac O O O Ac", "tags": "00001001110001000001110011011001110110111000011011000011100110111100100022121212221221212222211121112112212222112212212112211122222111111211111111111111111111111111", "positions_angstrom": [[8.664, 9.329, 6.368], [10.185, 8.838, 6.307], [7.684, 6.596, 6.221], [7.259, 2.282, 8.647], [8.957, 8.535, 11.244], [2.057, 10.131, 6.289], [5.978, 1.662, 7.854], [2.649, 5.83, 11.562], [4.532, 7.757, 12.015], [2.758, 2.319, 9.297], [9.453, 3.037, 5.375], [3.985, 9.291, 7.765], [4.941, 5.082, 6.395], [10.317, 0.223, 9.556], [10.035, 4.465, 7.624], [1.264, 8.725, 8.353], [8.048, 9.364, 7.888], [1.68, 3.224, 8.421], [7.469, 8.053, 8.688], [3.567, 10.309, 12.472], [3.577, 7.343, 9.63], [2.198, 0.346, 11.696], [6.226, 5.941, 5.878], [8.746, 0.332, 5.758], [5.19, 4.401, 9.358], [3.959, 6.577, 11.01], [8.416, 2.32, 7.532], [9.224, 0.863, 10.595], [4.068, 3.252, 9.547], [5.539, 1.998, 6.308], [4.389, 0.881, 6.037], [0.164, 6.208, 12.381], [10.356, 8.269, 10.512], [7.87, 1.423, 9.874], [3.386, 0.126, 7.079], [2.406, 1.71, 10.768], [0.558, 5.11, 10.028], [2.026, 5.938, 6.242], [8.728, 10.115, 11.521], [4.772, 9.407, 11.809], [6.668, 3.673, 9.305], [6.88, 1.986, 5.385], [7.811, 8.13, 5.62], [4.512, 8.522, 9.066], [0.859, 4.606, 8.538], [1.024, 0.366, 12.726], [10.309, 2.921, 12.802], [1.22, 8.806, 6.732], [1.132, 5.257, 11.543], [5.085, 5.429, 10.635], [9.922, 4.499, 5.995], [8.8, 5.603, 5.599], [1.813, 5.718, 7.843], [5.887, 7.891, 8.547], [10.071, 7.075, 13.593], [1.046, 3.803, 12.202], [6.05, 10.065, 12.475], [4.932, 5.23, 7.998], [3.539, 5.602, 5.776], [2.052, 9.673, 10.568], [0.408, 2.437, 14.237], [0.9, 5.006, 5.478], [4.833, 9.62, 10.208], [0.746, 9.367, 9.714], [7.808, 7.983, 10.26], [8.834, 7.919, 12.752], [4.967, 3.49, 6.084], [1.839, 7.519, 5.989], [0.617, 8.104, 14.208], [8.409, 1.913, 5.961], [7.998, 6.759, 7.836], [3.024, 1.074, 8.322], [6.66, 5.473, 22.658], [7.772, 3.723, 22.368], [3.13, 0.175, 20.216], [10.493, 0.22, 22.17], [8.932, 3.662, 13.243], [8.102, 1.974, 24.182], [10.046, 4.027, 19.001], [5.293, 1.97, 24.134], [10.492, 3.716, 22.166], [3.996, 0.22, 23.757], [0.265, 8.641, 17.017], [2.523, 0.219, 22.365], [7.773, 0.225, 22.368], [9.207, 7.189, 16.739], [1.408, 1.97, 22.647], [7.9, 7.614, 18.369], [1.41, 8.97, 22.65], [2.851, 8.971, 24.179], [2.851, 1.973, 24.173], [9.248, 3.72, 23.755], [1.41, 5.469, 22.648], [8.256, 3.601, 19.953], [5.096, 6.545, 16.807], [7.116, 8.926, 20.616], [6.661, 8.974, 22.656], [2.474, 9.944, 15.401], [8.476, 7.408, 20.192], [7.74, 5.498, 20.535], [5.244, 0.223, 22.174], [3.414, 7.204, 20.262], [0.952, 5.444, 18.682], [9.247, 0.222, 23.757], [8.104, 5.471, 24.184], [0.669, 2.149, 18.826], [10.545, 1.971, 24.126], [5.294, 5.472, 24.132], [2.522, 7.22, 22.366], [6.657, 1.973, 22.657], [8.004, 0.815, 14.37], [0.529, 5.753, 16.787], [3.996, 7.219, 23.758], [3.994, 3.72, 23.757], [0.757, 8.805, 18.9], [10.49, 7.219, 22.166], [5.294, 8.97, 24.129], [1.703, 0.196, 18.789], [2.851, 5.47, 24.178], [7.176, 3.584, 18.34], [1.826, 2.036, 20.611], [9.25, 7.221, 23.758], [8.104, 8.977, 24.183], [7.218, 10.745, 18.407], [3.33, 3.757, 20.252], [1.898, 5.46, 20.59], [5.243, 7.221, 22.173], [10.546, 5.468, 24.123], [5.243, 3.72, 22.174], [2.523, 3.722, 22.361], [10.546, 8.966, 24.126], [0.444, 2.019, 16.895], [1.923, 8.875, 20.645], [7.013, 1.998, 20.557], [2.169, 3.706, 18.567], [4.229, 10.603, 15.015], [10.234, 6.934, 19.235], [7.772, 7.224, 22.373], [8.114, 10.714, 20.101], [6.145, 4.868, 16.853], [9.443, 1.725, 19.728], [4.235, 9.021, 19.669], [4.352, 5.456, 19.971], [8.078, 5.554, 16.935], [4.196, 1.889, 19.828], [9.789, 2.027, 11.514], [9.294, 3.865, 15.719], [6.779, 3.857, 15.25], [7.349, 9.318, 14.031], [2.786, 5.241, 14.868], [0.168, 10.529, 15.024], [5.727, 1.886, 18.249], [2.576, 7.272, 15.774], [4.693, 3.539, 17.254], [5.4, 9.021, 15.01], [8.178, 8.615, 15.88], [9.603, 9.315, 19.872], [2.784, 3.203, 15.698], [2.298, 7.211, 18.556], [5.988, 8.756, 17.483], [4.738, 0.47, 16.89], [4.477, 1.952, 14.323], [9.341, 6.27, 14.765], [6.69, 2.449, 13.317]]}, "run_times": ["melt and quench of 2 cells with the learned potential PET-MAD, 64 runs (164 atoms): 2,298 to 8,428 s each on 4 vCPUs (AMD EPYC, Intel Xeon).", "r²SCAN relaxation, 128 runs (164 atoms): 363 to 3,059 s each on 16 vCPUs (AMD EPYC, Intel Xeon).", "HSE06 single point, 4 runs (164 atoms): 1,008 to 1,417 s each on 16 vCPUs (AMD EPYC, Intel Xeon)."]}